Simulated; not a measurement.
{"formula": "NaH", "space_group": "Fm-3m", "property": "surface energy and band edges", "of": {"face": "(2 1 0)", "termination": "half a plane of NaH, with NaH at 1.07 Å beneath it as cut"}, "method": {"name": "r²SCAN on a slab, with HSE06 for the band edges that are marked so", "program": "dft", "known_error": "In our tests on ten faces, ionisation energies were on average 0.4 eV off in HSE06 and 0.8 in r²SCAN, and up to 1.1 and 1.7 too low (MgO), and seven faces' affinities 0.3 and 0.4 eV off on average, and up to 0.9 and 1.2; the surface energy is untested."}, "notes": ["The band edges are the crystal's own, and leave out the face's states in the gap.", "The cut leaves half of one plane on each side, and a face that ends in a whole plane can have very different values.", "The cut breaks 23.3 Na–H (2.40 Å) bonds per nm², for the two new faces together.", "The slab is bare and stoichiometric. A learned potential (PET-OMat) chose its cut and starting positions, from which r²SCAN relaxed it, with its middle held. A reconstruction may have been missed.", "The remaining notes are on the crystal's structure and ground state.", "The gap in r²SCAN is typically 20 to 30% too narrow, by our tests."], "caution": "The crystal's structure or ground state is in some doubt; see the notes after the results.", "values": {"surface_energy_J_per_m2": 0.41, "ionisation_energy_eV": 4.64, "electron_affinity_eV": 0.24, "ionisation_energy_hse06_eV": 5.04, "electron_affinity_hse06_eV": 0.19, "filled_surface_states_above_valence_top_eV": 0.11, "tensile_surface_stress_averaged_over_directions_N_per_m": 0.3, "outer_atoms_move_out_from_slab_middle_A": {"H": 0.02, "Na": -0.04}}, "structure": {"cell": {"a": 4.796}, "sites": [["Na", "4a", 0, 0, 0], ["H", "4b", 0.5, 0.5, 0.5]], "relaxed_in": "r²SCAN", "starting_structure": "a measured one from the Crystallography Open Database", "slab": {"atoms": 80, "thickness_A": 21.4, "surface_cell": {"a": 4.8, "b": 10.72, "gamma": 90.0}}}, "ground_state": {"method": "r²SCAN", "program": "dft", "energy_above_hull_meV_per_atom": 0, "magnetic_order": "none"}, "notes_on_the_results": {"notes": ["Another cut of this face gives 0.41 J/m².", "The remaining notes are on the crystal's structure and ground state.", "Its volume ends 5% smaller than in the measured structure from which it began, which is beyond the usual error."]}, "run_times": {"this_property": ["The learned potential PET-OMat, first guess at the structure, which DFT may not use (2 atoms): 7 s on 4 vCPUs (AMD EPYC).", "The learned potential PET-OMat, screening and relaxations of candidate slabs, 3 runs (at most 128 atoms): from 24 s (1 face) to 37 s (7 faces) on 16 vCPUs (AMD EPYC), summing to 92 s.", "r²SCAN relaxation in a fixed cell, 3 runs (cell with vacuum): from 7 s (14 atoms, 25 k-points, 4 steps) to 13 s (20 atoms, 25 k-points, 2 steps) on 4 vCPUs (Intel Xeon), summing to 31 s.", "r²SCAN relaxation in a fixed cell, 7 runs (cell with vacuum): from 7 s (24 atoms, 20 k-points, 2 steps) to 37 s (60 atoms, 8 k-points, 4 steps) on 16 vCPUs (Intel Xeon), summing to 2.1 min.", "r²SCAN single point, 13 runs: from 4 s (2 atoms, 396 k-points) to 41 s (24 atoms, 30 k-points, cell with vacuum) on 4 vCPUs (Intel Xeon), summing to 2.9 min.", "r²SCAN single point, 7 runs (cell with vacuum): from 9 s (48 atoms, 15 k-points) to 44 s (80 atoms, 10 k-points) on 16 vCPUs, summing to 2.0 min.", "r²SCAN single point with band energies, 5 runs (cell with vacuum): from 6 s (20 atoms, 36 k-points, bands at 28 k-points) to 56 s (80 atoms, 10 k-points, bands at 18 k-points) on 16 vCPUs (Intel Xeon), summing to 2.1 min.", "r²SCAN single point with band energies (2 atoms, 6×6×6 k-mesh, bands at 1 k-point): 7 s on 4 vCPUs (Intel Xeon).", "HSE06 single point with band energies (2 atoms, 6×6×6 k-mesh, bands at 1 k-point): 5 s on 16 vCPUs (AMD EPYC).", "HSE06 single point, 5 runs (cell with vacuum): from 9 s (14 atoms, 16 k-points) to 2.0 min (60 atoms, 6 k-points) on 16 vCPUs (Intel Xeon), summing to 3.4 min.", "Together these used 3.2 vCPU-hours.", "These runs were for 5 cuts of its faces together."]}}